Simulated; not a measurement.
{"formula": "HgMnPoO6", "space_group": "P312", "property": "refractive index and optical absorption", "method": {"name": "r²SCAN by independent particles, moved to HSE06's gap, without excitons, local fields, phonons or spin–orbit coupling", "program": "dft", "known_error": "We have no test on magnets, and in our tests on 54 other crystals with direct gaps over 1.2 eV, it missed the refractive index measured below the gap by 3% on average."}, "notes": ["The onsets share the error of HSE06's gap. In our tests on 44 magnetic insulators of 3d metals, HSE06 missed the measured gap, mostly an edge of absorption, by 0.7 eV on average, and was usually too wide.", "The remaining notes are on the crystal's structure and ground state.", "Nearly all the compounds of Po from which the hull is built are copies of like elements' compounds, so a missing competing phase is likelier than usual.", "r²SCAN can choose the wrong magnetic order, or give one to a crystal that really has none."], "caution": "Some of these results are doubtful; see the notes after them.", "values": {"refractive_index_at_long_wavelengths": 2.55, "electronic_permittivity": 6.48, "refractive_index_at_589_nm": 2.87, "refractive_index_at_589_nm_by_polarisation": {"across c": 2.97, "along c": 2.68}, "birefringence_at_long_wavelengths": 0.222, "birefringence_at_589_nm": 0.304, "abbe_number": null, "onset_of_direct_absorption_at_1_per_μm_eV": 2.26, "onset_above_band_gap_eV": 0.86, "onset_of_direct_absorption_at_10_per_μm_eV": 2.75, "direct_absorption_at_589_nm_per_μm": 0.61, "efficiency_of_an_ideal_solar_cell_0.5_μm_thick_by_direct_absorption_percent": 12.8}, "structure": {"cell": {"a": 5.222, "c": 4.921}, "sites": [["Hg", "1a", 0, 0, 0], ["Mn", "1d", "1/3", "2/3", 0.5], ["Po", "1f", "2/3", "1/3", 0.5], ["O", "6l", 0.0229, 0.3819, 0.7201]], "relaxed_in": "r²SCAN", "starting_structure": "a guess, made by putting other elements into another crystal's structure, with its cell estimated from like compounds, by learned potentials and a fit to DFT's volumes"}, "ground_state": {"method": "r²SCAN", "program": "dft", "energy_above_hull_meV_per_atom": 126, "magnetic_order": "antiferromagnetic"}, "notes_on_the_results": {"notes": ["Every transition is moved up by 0.86 eV, which makes the least direct gap 1.60 eV, as in HSE06. The band gap in HSE06 is 1.40 eV, and without phonons nothing is absorbed between the two.", "The transition across r²SCAN's least direct gap is weak: its Kane energy 2|p|²/m is 0.04 eV, as a mean over polarisations (0.04 across c and 0.03 along c). The first transition at that point whose mean Kane energy is 1 eV or more lies 0.80 eV higher.", "Direct absorption that is under 1 per μm, but can still matter in a thick piece, begins at the least direct gap of 1.60 eV.", "Some polarisation reaches 1 per μm at 2.17 eV, and at 2.34 eV all of them do, a spread of 0.17 eV. By axis, it is first reached at 2.20 eV across c and 2.33 eV along c.", "Up to 9 eV, the mean ε₂, smoothed by 0.1 eV, has peaks of 7.0 at 4.6 eV and 5.5 at 6.4 eV.", "Light of 589 nm lies above the direct gap, so the index there is the real part of a complex one, which we haven't tested and which can change fast with the wavelength. The mean index rises by 0.3909 from 656 to 486 nm, for an Abbe number of 4.8, which doesn't count, since the crystal absorbs at or near those wavelengths.", "Sunlight (AM1.5G) offers 32.8 mA/cm² above the band gap of 1.40 eV, of which a film 500 nm thick on a mirror, with no reflection at its front, absorbs 12.9 by direct transitions. With only the radiative loss of a perfect absorber with that gap, a film's efficiency would be 12.8%. That is as uncertain as the absorption near the edge.", "The shift exceeds the gap that it corrects, so the strength of the absorption near the edge is uncertain. Where that absorption is strong, the index is uncertain too, even at long wavelengths. In a magnet one shift for all transitions is crude, and those within an ion's own shell, which colour many such crystals, are missing. Its magnetic order, with its orbitals, has less symmetry than the given structure, and so adds to any difference between polarisations. Domains, or warmth, would average that part out. If p, d or f levels of Hg and Po form a band edge, spin–orbit coupling mixes them, which can brighten a weak or forbidden transition, though not one that parity forbids, and can shrink the spread between polarisations.", "The order of its spins splits polarisations that the given structure makes alike, so the spread of the onsets is unsure, and the birefringence may owe something to that order.", "The remaining notes are on the crystal's structure and ground state.", "A non-collinear magnetic order, of which none was calculated, is likely to be lower.", "Without a U, the gap in r²SCAN of a compound with moments on an open d shell can be several times too narrow."]}, "run_times": {"this_property": ["HSE06 single point with band energies (18 atoms, 45 k-points, bands at 10 k-points, spin-polarised): 3.3 min on 16 vCPUs (Intel Xeon).", "r²SCAN single point with independent-particle optics, 2 runs (18 atoms, 192 k-points, spin-polarised): 49 s (1 k-point for the optics, 34 empty bands) and 19 min (62 empty bands, k·p interpolation between the k-points) on 16 vCPUs (Intel Xeon).", "Together these used 6.2 vCPU-hours."]}}